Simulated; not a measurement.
{"material": "amorphous Ge₁₅S₅₀Te₃₅", "nominal_atomic_percent": {"Ge": 15.0, "S": 50.0, "Te": 35.0}, "how_its_cells_were_made": "A learned potential (a NEP) cooled 6 melts of about 100 atoms (starting temperature 1200 K) at 0.7 K/ps, under 0.3 GPa, and another, PET-MAD, annealed them. VASP, in r²SCAN+rVV10 without spin, then relaxed each glass's atoms and volume at 0 K. The melts were cooled under a load, which was chosen to bring six trial glasses near their measured densities. So fast a quench leaves more disorder than a real glass has, and the composition may really crystallise or unmix.", "cell": "Number 3 of 6. One cell's values scatter about the glass's.", "atoms_in_the_cell": {"Ge": 15, "S": 50, "Te": 35}, "structure": {"method": "A learned potential's quench, last relaxed in r²SCAN+rVV10 by our DFT code.", "cubic_cell_side_angstrom": 14.52, "positions_angstrom": {"Ge": [[2.74, 0.2, 13.54], [13.67, 0.79, 13.43], [9.64, 11.76, 8.99], [2.95, 11.29, 3.87], [4.97, 13.17, 11.16], [7.54, 0.66, 12.02], [12.94, 10.8, 7.75], [3.7, 12.04, 1.13], [8.15, 1.28, 1.0], [6.7, 8.39, 6.94], [8.61, 5.31, 6.55], [6.34, 10.64, 8.82], [8.32, 3.72, 3.45], [11.28, 0.18, 1.24], [10.02, 0.11, 9.43]], "S": [[11.77, 7.84, 4.07], [10.73, 10.46, 7.54], [5.7, 0.71, 10.78], [6.98, 10.61, 6.67], [7.32, 1.75, 3.04], [13.89, 11.25, 4.45], [11.86, 14.01, 13.71], [10.62, 4.92, 5.57], [5.35, 4.17, 7.54], [5.27, 7.48, 5.52], [2.82, 13.41, 11.7], [10.96, 12.84, 10.4], [7.09, 4.81, 5.0], [8.43, 7.51, 2.82], [13.71, 2.89, 14.24], [13.71, 9.77, 5.88], [13.61, 12.93, 7.87], [0.74, 14.02, 14.26], [3.72, 10.72, 13.95], [12.08, 13.97, 6.92], [13.81, 5.56, 1.56], [7.06, 6.39, 13.41], [12.12, 11.52, 3.48], [7.7, 10.36, 0.95], [6.24, 12.22, 12.75], [1.69, 11.98, 2.19], [8.06, 13.03, 12.16], [8.32, 4.76, 1.54], [6.91, 1.94, 13.78], [2.47, 9.11, 4.08], [13.5, 0.81, 11.2], [8.49, 4.19, 8.49], [5.81, 3.92, 11.18], [11.6, 1.07, 8.1], [2.53, 12.14, 5.88], [3.04, 2.36, 13.29], [4.96, 11.64, 2.96], [8.57, 13.53, 8.11], [8.74, 7.53, 6.93], [10.2, 2.11, 0.87], [4.73, 12.11, 9.17], [13.0, 0.49, 2.52], [14.16, 9.72, 9.28], [9.79, 13.37, 2.29], [8.15, 10.5, 10.11], [9.23, 1.63, 10.89], [4.21, 14.19, 0.63], [10.19, 3.14, 4.61], [8.19, 13.58, 1.0], [5.56, 8.53, 8.89]], "Te": [[5.47, 8.29, 13.73], [8.79, 9.88, 2.93], [13.19, 3.05, 2.15], [0.09, 6.31, 3.75], [12.78, 10.2, 12.04], [3.5, 7.56, 11.86], [1.06, 14.06, 5.22], [0.78, 10.48, 13.24], [4.74, 1.47, 4.92], [7.35, 5.82, 11.1], [1.03, 1.68, 10.29], [2.71, 5.27, 3.69], [10.92, 4.26, 9.07], [2.57, 1.38, 6.6], [12.23, 6.76, 12.05], [0.32, 4.28, 10.0], [10.11, 8.1, 10.93], [13.86, 7.4, 8.42], [9.08, 8.9, 13.44], [0.61, 2.61, 4.44], [0.57, 8.32, 0.34], [14.08, 4.36, 7.32], [1.48, 6.42, 6.77], [3.42, 8.89, 6.27], [11.03, 4.27, 11.8], [10.93, 10.92, 14.01], [2.22, 1.09, 2.72], [5.4, 4.47, 1.36], [6.13, 1.88, 7.27], [4.25, 6.94, 1.74], [1.64, 6.23, 13.27], [10.64, 6.56, 2.35], [4.06, 4.25, 9.57], [2.67, 3.46, 1.06], [11.95, 9.4, 2.1]]}}, "density": {"method": "The volume that VASP's r²SCAN+rVV10 gave after the learned potential's quench.", "known_error": "It was about 4% under the measured density in 32 chalcogenide glasses and films.", "g_per_cm3": 3.88}, "thermal_conductivity": {"method": "Calculated by the harmonic theory of Allen and Feldman, in r²SCAN+rVV10 without spin, by our plane-wave PAW DFT code. That relaxed the cell's atoms again at its volume, to 0.003 eV/Å, and found its force constants by perturbation theory, at 300 eV and Γ. They were interpolated to 4×4×4 wavevectors. The long-ranged forces of the Born charges are left out in this cell, where the filled and empty levels at that k-point, which may be a defect's, lie within 0.5 eV, and the levels there are smeared by 0.05 eV. A mode's diffusivity sums its couplings to the others by the heat flux, and we gave that sum's delta function a Gaussian's standard deviation of 0.46 meV, which is four spacings of the lower half of the modes. The modes have Bose–Einstein statistics, and the structure is frozen at every temperature. Anharmonicity, the long free paths of sound waves, any electrons' heat and a film's interfaces are left out.", "known_error": "It usually reads low, and it failed its check on changes. For about 35 chalcogenide glasses and films at room temperature, it gave a median of about 0.75 of the measured value, and 0.6 to 1.15 for eight in ten. Most bulk selenides read about 0.7, as did Ge₂Sb₂Te₅, the best-measured film, while one laboratory's films and two Te-rich glasses mostly read high. It followed the changes among bulk Ge–Ga–Se glasses, but among like tellurides it did worse than assuming none. Other temperatures are unchecked, and many such glasses soften or crystallise below 600 K.", "at_300_k_w_per_m_k": 0.144, "along_x_y_and_z_at_300_k_w_per_m_k": [0.141, 0.146, 0.144], "by_temperature_w_per_m_k": {"100 K": 0.127, "150 K": 0.136, "200 K": 0.14, "250 K": 0.142, "300 K": 0.144, "400 K": 0.145, "500 K": 0.146, "600 K": 0.146}}, "run_times": ["r²SCAN+rVV10 relaxation, perturbation theory and Allen–Feldman sums in our DFT code (100 atoms): 860 s on 16 vCPUs (AMD EPYC)."]}